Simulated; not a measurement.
{"formula": "BaCaPa2O7", "space_group": "I-4m2", "property": "refractive index and optical absorption", "method": {"name": "r²SCAN with spin–orbit coupling, by independent particles, with the shift that would give HSE06's gap without the coupling, and without excitons, local fields or phonons", "program": "dft", "known_error": "In our tests it missed 15 measured gaps of compounds of Tl, Pb or Bi by 0.4 eV on average, mostly too low, and eight refractive indices were 4% too high."}, "notes": ["Each transition is smeared by 0.1 eV, which limits how well an onset is placed.", "r²SCAN misplaces the f levels of Pa, so the transitions from or to them are unreliable.", "The remaining notes are on the crystal's structure and ground state.", "Few compounds of Pa have been made, so a missing competing phase is likelier than usual.", "Where empty 5f levels set the gap, that in r²SCAN can be far narrower than a hybrid functional's, and we haven't tested it against measurement.", "With spin–orbit coupling a gap in r²SCAN is usually too narrow, so it needn't be nearer the real one than the gap without."], "structure": {"cell": {"a": 4.378, "c": 20.247}, "sites": [["Ba", "2a", 0, 0, 0], ["Ca", "2c", 0, 0.5, 0.25], ["Pa", "4e", 0, 0, 0.3897], ["O", "2b", 0, 0, 0.5], ["O", "4e", 0, 0, 0.2894], ["O", "4f", 0, 0.5, 0.1107], ["O", "4f", 0, 0.5, 0.5898]], "relaxed_in": "r²SCAN", "starting_structure": "a calculated one from the Alexandria database"}, "values": {"refractive_index_at_long_wavelengths": 1.89, "electronic_permittivity": 3.59, "refractive_index_at_589_nm": 1.93, "refractive_index_at_589_nm_by_polarisation": {"across c": 1.92, "along c": 1.96}, "birefringence_at_long_wavelengths": 0.04, "birefringence_at_589_nm": 0.04, "abbe_number": 38, "onset_of_direct_absorption_at_1_per_μm_eV": 5.03, "onset_above_band_gap_eV": 0.46, "onset_of_direct_absorption_at_10_per_μm_eV": 5.78, "direct_absorption_at_589_nm_per_μm": 0, "efficiency_of_an_ideal_solar_cell_0.5_μm_thick_by_direct_absorption_percent": 0.0}, "ground_state": {"method": "r²SCAN", "program": "dft", "energy_above_hull_meV_per_atom": 98, "magnetic_order": "none"}, "notes_on_the_results": {"notes": ["Every transition is moved up by 1.49 eV, which without the coupling would make the least direct gap 5.05 eV, as in HSE06. The coupling narrows r²SCAN's least direct gap by 0.38 eV, to 3.18 eV, which the shift makes 4.67 eV. It narrows r²SCAN's band gap by 0.47 eV, and the same change turns the 5.05 eV in HSE06 into 4.57 eV.", "Direct absorption that is under 1 per μm, but can still matter in a thick piece, begins at the least direct gap of 4.67 eV.", "Some polarisation reaches 1 per μm at 4.97 eV, and at 5.12 eV all of them do, a spread of 0.15 eV. By axis, it is first reached at 5.12 eV across c and 4.97 eV along c.", "Up to 12 eV, the mean ε₂, smoothed by 0.1 eV, has a peak of 5.0 at 9.5 eV.", "Without the coupling, by the same functional and shift, absorption would reach 1 per μm at 5.44 eV, which is 0.39 eV above its band gap of 5.05 eV; the spread between polarisations would be 0.11 eV; the index at 589 nm would be 1.93; the Abbe number would be 37.8; a film's efficiency would be 0.0%."]}, "run_times": {"this_property": ["r²SCAN single point (11 atoms, 64 k-points): 12 s on 4 vCPUs (Intel Xeon).", "HSE06 single point with band energies (11 atoms, 25 k-points, bands at 5 k-points): 53 s on 16 vCPUs (Intel Xeon).", "r²SCAN+SOC single point with band energies (11 atoms, 64 k-points, with a search for the band edges over many further k-points): 13 s on 16 vCPUs (Intel Xeon).", "r²SCAN+SOC single point with independent-particle optics (11 atoms, 72 k-points, 9,000-point k-mesh for the optics, 148 empty bands): 38 min on 32 vCPUs (Intel Xeon).", "r²SCAN single point with independent-particle optics (11 atoms, 72 k-points, 9,000-point k-mesh for the optics, 118 bands): 3.6 min on 16 vCPUs (Intel Xeon).", "r²SCAN single point with independent-particle optics (11 atoms, 100 k-points, 50-point k-mesh for the optics, 118 bands, k·p interpolation between the k-points): 58 s on 4 vCPUs (Intel Xeon).", "Together these used 22 vCPU-hours."]}}